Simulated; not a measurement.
{"formula": "BaIn2Se4", "space_group": "Fddd", "property": "self-trapping of a carrier as a small polaron", "of": {"carrier": "electron"}, "method": {"name": "r²SCAN+rVV10 supercell at one k-point, searched from several distortions in PBEsol, with the carrier's self-interaction avoided by taking its energy from an orbital of the distorted, neutral cell and its forces from a run with a twentieth of it, and corrected for the cell's size", "program": "VASP 6.6.1, with our DFT code for the permittivities, and pydefect 0.10.1 for the correction", "known_error": "In 34 cases in oxides and halides, of which only three were free holes, it agreed with measurement on whether a carrier traps itself."}, "notes": ["A starting distortion around a single atom was calculated for In, and for no other element.", "Only a few of the crystal's bonds and sites were distorted, so a trap elsewhere isn't ruled out.", "The remaining notes are on the crystal's structure and ground state.", "The gap in r²SCAN+rVV10 is typically 20 to 30% too narrow, by our tests."], "values": {"trapping_energy_eV": 0.0}, "structure": {"origin_choice": 2, "cell": {"a": 13.639, "b": 22.529, "c": 22.768}, "sites": [["Ba", "8a", 0.125, 0.125, 0.125], ["Ba", "8b", 0.125, 0.125, 0.625], ["Ba", "16g", 0.125, 0.125, 0.3726], ["In", "32h", 0.0868, 0.3043, 0.2498], ["In", "32h", 0.1245, 0.2613, 0.7507], ["Se", "32h", 0.001, 0.25, 0.3372], ["Se", "32h", 0.0014, 0.2504, 0.6633], ["Se", "32h", 0.0043, 0.0927, 0.2488], ["Se", "32h", 0.0166, 0.0853, 0.7512]], "relaxed_in": "r²SCAN+rVV10", "starting_structure": "a calculated one from the Materials Project"}, "ground_state": {"method": "r²SCAN+rVV10", "program": "our DFT code", "energy_above_hull_meV_per_atom": 0, "magnetic_order": "none"}, "notes_on_the_results": {"notes": ["The supercell has 56 atoms, and its images lie 13.2 Å apart. In that cell, at one mean-value k-point, away from Γ, VASP relaxed three starting distortions with PBEsol, and then with r²SCAN+rVV10 the lowest that stayed localised and the likeliest that didn't. In r²SCAN+rVV10, at that k-point, the undistorted cell's lowest empty orbital is 49% on In and 47% on Se, counting only what lies within spheres about the atoms, which would miss much of it if it is s-like.", "No self-trapped electron was found. Held on and around one In (one with 4 Se neighbours), it costs 0.16 eV more than a free electron at the conduction-band bottom, and is on the verge of spreading out. So the trapping energy is given as 0. A large polaron, wider than the cell, isn't ruled out."]}, "run_times": {"this_property": ["Our DFT code, r²SCAN single point, 2 runs (56 atoms): 13 s (9 k-points) and 30 s (3×3×3 k-mesh) on 16 vCPUs (AMD EPYC).", "Our DFT code, r²SCAN single point with band energies, 2 runs (56 atoms, 9 k-points): 22 s (bands at 4 k-points) and 33 s (bands at 12 k-points) on 16 vCPUs (AMD EPYC).", "Our DFT code, r²SCAN DFPT Γ-point phonons, permittivity and Born charges with their ground state (56 atoms, 2×2×2 k-mesh, further k-points of its own for the field's response): 9.4 min on 16 vCPUs (AMD EPYC).", "pydefect, finite-size charge corrections, 4 runs: 3 to 4 s each on 4 vCPUs (AMD EPYC), summing to 13 s."]}}